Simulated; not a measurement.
{"formula": "LaMn4O(BO3)3", "space_group": "Cm", "property": "surface energy and band edges", "of": {"face": "(1 1 -1)", "terminations": ["MnO, with OB at 0.36 Å beneath it as cut", "Mn2O2, with 2 O at 0.68 Å beneath it as cut"]}, "method": {"name": "r²SCAN+U (U = 1.7 eV on Mn) on a slab, with HSE06 for the band edges that are marked so", "program": "dft"}, "notes": ["The cut breaks 15.8 Mn–O (2.10 to 2.56 Å) and 3.2 La–O (2.31 to 2.40 Å) bonds per nm², for the two new faces together.", "The slab's two sides differ, so its energy and stress are their means, and any pair of numbers is in the order of the terminations.", "With a U, the d or f electrons at a face may have several states, and no other was sought.", "The slab is bare and stoichiometric. A learned potential (PET-OMat) chose its cut and starting positions, from which r²SCAN+U relaxed it, with its middle held.", "The remaining notes are on the crystal's structure and ground state.", "In our tests on oxides of divalent Mn or Ni, the gap in r²SCAN with a U was mostly too narrow, by up to 1.8 eV.", "r²SCAN+U can choose the wrong magnetic order, or give one to a crystal that really has none."], "caution": "Some of these results are doubtful; see the notes after them.", "values": {"mean_surface_energy_J_per_m2": null, "ionisation_energy_eV": null, "electron_affinity_eV": null}, "structure": {"cell": {"a": 7.816, "b": 15.512, "c": 3.447, "beta": 100.25}, "sites": [["La", "2a", -0.0022, 0, -0.0017], ["Mn", "4b", 0.1557, 0.3845, 0.3476], ["Mn", "4b", 0.2968, 0.1783, 0.6775], ["B", "2a", 0.3994, 0, 0.7248], ["B", "4b", 0.4762, 0.3011, 0.1058], ["O", "2a", 0.2223, 0, 0.6032], ["O", "2a", 0.799, 0, 0.4152], ["O", "4b", 0.129, 0.1532, 0.1115], ["O", "4b", 0.3212, 0.3353, 0.9133], ["O", "4b", 0.478, 0.2235, 0.2974], ["O", "4b", 0.4852, 0.0776, 0.7835]], "relaxed_in": "r²SCAN+U (U = 1.7 eV on Mn)", "starting_structure": "a calculated one from the Open Quantum Materials Database", "slab": {"atoms": 108, "thickness_A": 19.5, "surface_cell": {"a": 7.96, "b": 8.68, "gamma": 66.0}}}, "ground_state": {"method": "r²SCAN+U", "program": "dft", "energy_above_hull_meV_per_atom": 40, "magnetic_order": "antiferromagnetic"}, "notes_on_the_results": {"notes": ["The slab, or the cell that it's set against, may not have kept the crystal's state of spins and orbitals, since the slab has under a quarter of that cell's gap. So its figures are unreliable, and none is given as a value."], "on_the_method": {"known_error": "None applies, since it gives no value."}}, "run_times": {"this_property": ["The learned potential PET-OMat, first guess at the structure, which DFT may not use (18 atoms): 12 s on 4 vCPUs (Intel Xeon).", "The learned potential PET-OMat, screening and relaxations of candidate slabs, 6 runs: from 8 s (at most 96 atoms) to 10 min (at most 96 atoms, 12 faces) on 16 vCPUs, summing to 21 min.", "r²SCAN+U single point, 26 runs (spin-polarised): from 8 s (18 atoms, 72 k-points) to 22 min (108 atoms, 49 k-points, cell with vacuum) on 16 vCPUs, summing to 2.5 h.", "r²SCAN+U single point, 2 runs (180 atoms, 28 k-points, spin-polarised, cell with vacuum): 12 to 14 min each on 32 vCPUs (AMD EPYC).", "r²SCAN+U relaxation in a fixed cell, 6 runs (spin-polarised, cell with vacuum): from 45 s (36 atoms, 15 k-points, 7 steps) to 23 min (108 atoms, 25 k-points, 10 steps) on 16 vCPUs, summing to 31 min.", "r²SCAN+U single point with band energies, 2 runs (spin-polarised): 8 s (18 atoms, 45 k-points, bands at 1 k-point) and 3.4 min (54 atoms, 18 k-points, bands at 38 k-points, cell with vacuum) on 16 vCPUs.", "HSE06 single point with band energies (18 atoms, 45 k-points, bands at 2 k-points, spin-polarised): 90 s on 16 vCPUs (Intel Xeon).", "HSE06 single point, 2 runs (spin-polarised, cell with vacuum): 2.2 min (36 atoms, 8 k-points) and 8.8 min (72 atoms, 9 k-points) on 16 vCPUs (Intel Xeon).", "Together these used 71 vCPU-hours.", "These runs were for 8 cuts of its faces together."]}}